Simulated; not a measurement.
{"material": "amorphous SiO₂/largely crystalline HfO₂ with an oxide layer of 75% Zr and 25% Sc", "family": "dipole layers between amorphous silica and largely crystalline hafnia", "design": {"dopant": "Zr", "codopant": "Sc", "share": 25}, "added_cations_1e14_per_cm2": {"Sc": 1.81, "Zr": 5.44}, "method": "Learned potentials made this structure. NEP89 quenched the two films, and PET-MAD relaxed them, and then, with every mass set to 25 u, melted the middle of the stack at 5000 K, held it at 3200 K for 4.5 ps, cooled it to 1400 K in 9 ps and then to 100 K, and relaxed it. r²SCAN at 500 eV (PAW, Γ point, dipole correction) then relaxed it for up to 12 steps, towards 0.12 eV/Å. Atoms tagged 0 stayed where the potentials put them, and those tagged 2 moved as one body. The undoped stacks' and crystalline oxides' values were calculated beforehand in the DFT code, with the same PAW files. A threshold shift is the vacuum step of a blank, which is the same stack with a layer of HfO₂, less this stack's.", "check_against_measurements": "This method missed its check: for six elements, differences between mean shifts were 0.32 V off, where 0.25 was allowed and predicting no change gives 0.44. That supports a large change's direction, and not its size. The other quantities are unchecked. Measured with Sc alone, in other stacks: −0.05 V for a whole film of its oxide, with fixed charge taken out (Adachi et al., ECS Transactions 11(4), 157, 2007). No measured shift was compared for Zr.", "limits": "There is no silicon channel, gate metal or fixed charge, and the layer was put at the interface by hand. The potentials have no explicit long-range electrostatics. PET-MAD's energies favour large dipoles more than r²SCAN's do, so it probably exaggerates differences between layers. The slab's free faces can set its gap. The melt's height is fixed by an assumed volume for each oxide, which the added thickness mostly repeats.", "note": "This is one small glass. Its step scatters from glass to glass by 0.6 to 1.2 V, depending on the layer, so only the mean of many is a prediction. A state's shares are as the DFT code divides it among the atoms, and another division would give other shares.", "zero_of_the_shifts": "The blank only adds HfO₂ to HfO₂, which should shift nothing, yet its vacuum step lies 0.26 ± 0.05 V from that of the stack with no layer, for an unknown cause. So the zero of these shifts is unsure by about that much, and those from the blank were mostly more negative than the measured ones. This layer's mean shift is negative from the blank and positive from the stack with no layer, so the calculation doesn't show which way it moves a threshold.", "threshold_shift_of_all_cells_V": {"mean": -0.095, "standard_error": 0.066, "cells": 127, "mean_from_the_stack_with_no_layer": 0.167}, "r2SCAN": {"vacuum_step_hafnia_less_silica_eV": -0.929, "slab_gap_eV": 3.719, "highest_filled_state_shares": {"Si": 0.0, "O": 0.94, "Hf": 0.05, "Zr": 0.0, "Sc": 0.0}, "lowest_empty_state_shares": {"Si": 0.01, "O": 0.32, "Hf": 0.15, "Zr": 0.35, "Sc": 0.17}, "threshold_shift_V": -0.671, "largest_force_left_eV_per_angstrom": 0.097, "dopants": {"Sc": {"effective_coordination_number": 4.94, "oxygen_bond_angstrom": 2.093, "share_of_its_oxygens_on_Si": 0.09, "share_of_its_oxygens_on_Hf": 1.0}, "Zr": {"effective_coordination_number": 4.99, "oxygen_bond_angstrom": 2.062, "share_of_its_oxygens_on_Si": 0.46, "share_of_its_oxygens_on_Hf": 0.58}}, "Si_O_Si_bridges": 41, "oxygens_on_one_Si": 14, "O_O_bonds": 0}, "structure_from_the_learned_potentials": {"cell_angstrom": [10.5, 10.5, 29.0], "elements": "Si Si Si Si O Si O O O O O O O O Si O Si O O O O Si Si O Si O Si Si O Si O Si O O Si O O Si Si O Si O O O Si O Si O O O O O O O O Si O O O Si O O O O O O Si O O O Si O O O O Hf Hf Hf O O Hf O Hf O Hf O O Hf O O Hf Hf O O Hf Hf O O Hf Hf O O O O Hf O O Hf O Hf O O Hf O O O O O O O Hf O O O O Hf Hf O O O O O Hf Hf O O O O O O O O Hf Hf O O Zr O Zr Sc O O O O O Zr Sc O O Zr Zr O O O O Zr O", "tags": "10110101010010101001100110010000001010010001110011011111001011010101111012222222211112211112212111111122111221212121221211121121221112221212222211111111111111111111111", "positions_angstrom": [[0.491, 9.795, 17.544], [0.029, 0.477, 6.152], [4.151, 1.315, 10.956], [1.346, 1.048, 9.765], [0.359, 4.674, 5.512], [9.238, 2.374, 10.873], [9.82, 3.483, 7.534], [9.462, 3.395, 12.08], [0.684, 6.24, 7.722], [6.811, 9.487, 11.635], [0.181, 1.954, 5.5], [3.672, 9.9, 7.804], [8.48, 9.862, 9.671], [10.15, 7.222, 5.523], [4.48, 3.904, 9.412], [7.643, 7.976, 5.601], [10.325, 6.157, 9.113], [6.54, 6.491, 7.399], [8.519, 3.264, 5.232], [4.788, 0.053, 10.13], [1.4, 8.49, 12.074], [5.299, 6.483, 8.411], [2.772, 0.63, 7.202], [1.98, 4.212, 12.248], [8.264, 9.988, 11.262], [7.267, 3.893, 7.454], [9.726, 9.904, 8.672], [2.048, 5.012, 10.824], [4.418, 3.445, 7.903], [9.18, 8.419, 6.028], [9.658, 9.838, 5.352], [4.358, 3.107, 6.333], [4.987, 6.878, 5.321], [2.139, 1.494, 8.43], [8.212, 6.505, 14.442], [1.559, 10.446, 6.36], [0.792, 10.055, 15.939], [0.732, 6.16, 6.092], [6.57, 6.749, 5.811], [5.218, 8.016, 9.035], [3.713, 6.039, 5.983], [9.44, 8.628, 7.647], [3.912, 6.239, 7.587], [4.891, 2.642, 10.327], [4.22, 9.301, 9.225], [2.707, 6.435, 11.137], [8.556, 4.02, 8.409], [9.779, 0.637, 7.596], [4.263, 1.59, 12.55], [10.369, 6.438, 12.512], [2.232, 6.563, 5.59], [0.177, 2.048, 10.218], [5.386, 5.274, 9.513], [9.397, 9.046, 12.13], [8.345, 3.094, 9.724], [10.464, 7.814, 11.685], [7.074, 5.351, 5.161], [8.817, 5.601, 8.732], [7.121, 7.019, 13.349], [9.993, 3.36, 5.923], [10.241, 7.497, 10.077], [2.511, 1.124, 10.879], [3.708, 4.437, 5.635], [0.605, 10.099, 9.527], [3.584, 1.677, 6.244], [0.591, 5.101, 10.105], [7.146, 3.866, 5.829], [2.959, 4.211, 9.806], [2.943, 8.747, 10.032], [8.58, 1.054, 11.573], [2.842, 8.011, 11.462], [5.812, 2.971, 5.599], [9.54, 1.285, 15.117], [0.657, 6.649, 23.786], [7.66, 6.649, 23.779], [4.16, 0.03, 22.309], [5.909, 2.694, 23.409], [7.659, 0.032, 22.31], [5.909, 4.165, 22.016], [9.412, 6.694, 21.824], [9.408, 2.694, 23.416], [7.243, 0.782, 17.728], [4.297, 1.877, 16.806], [8.519, 9.562, 16.388], [2.805, 8.678, 19.766], [5.911, 6.693, 21.824], [9.41, 4.165, 22.025], [6.632, 3.87, 18.81], [1.849, 4.767, 17.896], [4.34, 5.524, 20.036], [6.536, 10.238, 16.029], [7.66, 5.28, 22.306], [7.655, 3.842, 23.836], [10.214, 8.433, 17.93], [0.66, 5.282, 22.312], [0.065, 4.317, 18.502], [4.302, 6.36, 16.258], [7.952, 7.771, 19.319], [0.94, 1.848, 15.924], [2.059, 1.317, 19.567], [3.786, 0.163, 20.118], [4.624, 4.14, 14.318], [2.406, 1.445, 21.827], [2.408, 9.418, 22.025], [9.37, 1.32, 19.723], [0.553, 2.687, 19.693], [0.382, 5.418, 20.192], [0.657, 0.032, 22.312], [5.911, 1.442, 21.826], [6.151, 6.898, 19.758], [2.406, 6.696, 21.828], [7.134, 3.742, 16.833], [4.159, 5.281, 22.308], [5.994, 5.738, 18.095], [4.161, 6.647, 23.782], [5.007, 8.56, 19.578], [9.408, 9.416, 22.02], [4.16, 3.84, 23.835], [8.51, 2.966, 18.885], [5.91, 9.414, 22.02], [5.858, 0.254, 19.226], [7.691, 0.221, 20.193], [5.372, 2.207, 18.946], [0.659, 1.4, 23.787], [7.394, 5.186, 20.195], [9.92, 7.133, 19.783], [2.409, 2.694, 23.412], [2.326, 1.888, 17.641], [7.658, 9.091, 23.837], [0.656, 9.092, 23.837], [4.495, 3.878, 17.177], [1.145, 3.22, 14.391], [3.591, 5.524, 18.147], [2.408, 7.944, 23.413], [4.16, 9.089, 23.836], [0.66, 3.842, 23.839], [1.941, 9.915, 18.358], [7.66, 1.399, 23.786], [1.002, 8.127, 20.214], [4.158, 1.398, 23.781], [2.409, 4.167, 22.023], [9.409, 1.445, 21.83], [5.91, 7.943, 23.409], [9.408, 7.943, 23.41], [0.564, 0.223, 20.276], [7.437, 9.912, 14.153], [9.382, 9.771, 14.652], [6.418, 8.454, 17.26], [8.314, 7.639, 17.203], [8.419, 2.2, 16.743], [10.239, 3.173, 16.811], [9.28, 7.638, 14.943], [5.852, 1.572, 15.595], [4.123, 8.278, 12.386], [5.101, 9.053, 15.041], [5.683, 4.965, 15.854], [4.477, 8.294, 16.847], [4.741, 10.446, 17.423], [8.865, 5.049, 14.267], [5.929, 8.627, 13.2], [10.476, 4.506, 13.235], [9.444, 5.988, 18.042], [7.29, 6.348, 15.804], [3.055, 7.484, 18.188], [10.161, 0.69, 17.898], [3.247, 2.975, 13.605], [2.997, 1.763, 15.215]]}, "structure_after_r2SCAN": {"cell_angstrom": [10.5, 10.5, 29.0], "elements": "Si Si Si Si O Si O O O O O O O O Si O Si O O O O Si Si O Si O Si Si O Si O Si O O Si O O Si Si O Si O O O Si O Si O O O O O O O O Si O O O Si O O O O O O Si O O O Si O O O O Hf Hf Hf O O Hf O Hf O Hf O O Hf O O Hf Hf O O Hf Hf O O Hf Hf O O O O Hf O O Hf O Hf O O Hf O O O O O O O Hf O O O O Hf Hf O O O O O Hf Hf O O O O O O O O Hf Hf O O Zr O Zr Sc O O O O O Zr Sc O O Zr Zr O O O O Zr O", "tags": "10110101010010101001100110010000001010010001110011011111001011010101111012222222211112211112212111111122111221212121221211121121221112221212222211111111111111111111111", "positions_angstrom": [[0.025, 9.857, 17.657], [0.029, 0.477, 6.152], [4.07, 1.322, 10.994], [1.305, 1.072, 9.754], [0.359, 4.674, 5.512], [9.198, 2.395, 10.876], [9.82, 3.483, 7.534], [9.381, 3.417, 12.087], [0.684, 6.24, 7.722], [6.747, 9.538, 11.622], [0.181, 1.954, 5.5], [3.672, 9.9, 7.804], [8.458, 9.872, 9.645], [10.15, 7.222, 5.523], [4.449, 3.897, 9.422], [7.643, 7.976, 5.601], [10.317, 6.16, 9.11], [6.54, 6.491, 7.399], [8.519, 3.264, 5.232], [4.669, 0.02, 10.19], [1.321, 8.519, 12.008], [5.299, 6.483, 8.411], [2.772, 0.63, 7.202], [1.825, 4.156, 12.272], [8.206, 10.004, 11.233], [7.267, 3.893, 7.454], [9.726, 9.904, 8.672], [1.98, 4.973, 10.868], [4.418, 3.445, 7.903], [9.18, 8.419, 6.028], [9.658, 9.838, 5.352], [4.358, 3.107, 6.333], [4.987, 6.878, 5.321], [2.139, 1.494, 8.43], [7.937, 6.549, 14.49], [1.559, 10.446, 6.36], [0.374, 10.09, 16.061], [0.732, 6.16, 6.092], [6.57, 6.749, 5.811], [5.213, 8.018, 9.035], [3.713, 6.039, 5.983], [9.44, 8.628, 7.647], [3.912, 6.239, 7.587], [4.839, 2.612, 10.325], [4.175, 9.274, 9.232], [2.627, 6.394, 11.223], [8.556, 4.02, 8.409], [9.779, 0.637, 7.596], [4.139, 1.621, 12.59], [10.276, 6.488, 12.522], [2.232, 6.563, 5.59], [0.131, 2.069, 10.199], [5.368, 5.265, 9.511], [9.3, 9.05, 12.099], [8.309, 3.102, 9.717], [10.382, 7.841, 11.668], [7.074, 5.351, 5.161], [8.817, 5.601, 8.732], [6.893, 7.105, 13.376], [9.993, 3.36, 5.923], [10.203, 7.505, 10.057], [2.432, 1.138, 10.899], [3.708, 4.437, 5.635], [0.593, 10.11, 9.529], [3.584, 1.677, 6.244], [0.553, 5.093, 10.102], [7.146, 3.866, 5.829], [2.937, 4.213, 9.85], [2.876, 8.638, 9.942], [8.55, 1.062, 11.555], [2.741, 7.99, 11.413], [5.812, 2.971, 5.599], [9.197, 1.34, 15.224], [0.167, 6.705, 23.893], [7.17, 6.704, 23.886], [3.67, 0.086, 22.415], [5.419, 2.75, 23.516], [7.169, 0.088, 22.417], [5.419, 4.221, 22.123], [8.922, 6.749, 21.93], [8.918, 2.75, 23.522], [6.833, 0.776, 17.81], [3.894, 1.904, 16.928], [8.103, 9.59, 16.456], [2.387, 8.728, 19.81], [5.42, 6.748, 21.93], [8.92, 4.221, 22.132], [6.179, 3.895, 18.869], [1.41, 4.862, 17.996], [3.866, 5.627, 20.071], [6.138, 10.29, 16.07], [7.17, 5.335, 22.413], [7.165, 3.898, 23.943], [9.745, 8.495, 18.043], [0.17, 5.337, 22.418], [-0.374, 4.374, 18.607], [3.91, 6.374, 16.273], [7.482, 7.798, 19.383], [0.576, 1.937, 16.012], [1.589, 1.364, 19.678], [3.318, 0.21, 20.205], [4.309, 4.133, 14.406], [1.916, 1.501, 21.933], [1.918, 9.474, 22.132], [8.898, 1.364, 19.836], [0.094, 2.736, 19.778], [-0.108, 5.467, 20.3], [0.167, 0.088, 22.419], [5.421, 1.498, 21.933], [5.682, 6.915, 19.854], [1.916, 6.752, 21.935], [6.738, 3.761, 16.913], [3.669, 5.336, 22.414], [5.597, 5.793, 18.145], [3.671, 6.702, 23.888], [4.631, 8.642, 19.697], [8.918, 9.472, 22.127], [3.67, 3.895, 23.941], [8.065, 3.012, 18.969], [5.42, 9.47, 22.126], [5.418, 0.221, 19.292], [7.215, 0.274, 20.302], [4.94, 2.203, 18.988], [0.169, 1.455, 23.894], [6.895, 5.206, 20.291], [9.466, 7.19, 19.889], [1.919, 2.75, 23.519], [1.909, 1.95, 17.737], [7.168, 9.146, 23.943], [0.166, 9.148, 23.944], [4.108, 3.928, 17.282], [0.883, 3.299, 14.485], [3.167, 5.604, 18.165], [1.918, 8.0, 23.52], [3.67, 9.145, 23.942], [0.169, 3.898, 23.946], [1.465, 9.983, 18.473], [7.169, 1.455, 23.892], [0.594, 8.143, 20.256], [3.668, 1.453, 23.888], [1.919, 4.222, 22.13], [8.919, 1.501, 21.936], [5.42, 7.998, 23.516], [8.918, 7.999, 23.516], [0.08, 0.278, 20.38], [7.124, 10.047, 14.202], [9.045, 9.82, 14.774], [5.971, 8.467, 17.256], [7.871, 7.668, 17.299], [8.044, 2.218, 16.849], [9.854, 3.232, 16.9], [8.97, 7.698, 15.013], [5.448, 1.628, 15.701], [4.006, 8.338, 12.321], [4.784, 9.102, 14.986], [5.332, 4.989, 15.933], [4.056, 8.33, 16.731], [4.318, 10.445, 17.458], [8.658, 5.133, 14.252], [5.762, 8.737, 13.173], [10.299, 4.583, 13.279], [9.002, 6.04, 18.143], [6.976, 6.338, 15.821], [2.709, 7.594, 18.199], [9.692, 0.749, 17.999], [3.004, 2.916, 13.672], [2.64, 1.742, 15.291]]}, "run_times": ["melt and quench of 2 cells with the learned potential PET-MAD, 64 runs (167 atoms): 2,352 to 5,204 s each on 4 vCPUs (AMD EPYC, Intel Xeon).", "r²SCAN relaxation, 128 runs (167 atoms): 99 to 1,208 s each on 16 vCPUs (AMD EPYC, Intel Xeon).", "HSE06 single point, 4 runs (167 atoms): 460 to 646 s each on 16 vCPUs (AMD EPYC)."]}